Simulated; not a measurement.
{"formula": "Ba3Si2P4", "space_group": "C2/c", "property": "refractive index and optical absorption", "method": {"name": "r²SCAN+rVV10 by independent particles, moved to HSE06's gap, without excitons, local fields, phonons or spin–orbit coupling", "program": "dft", "known_error": "In our tests on 54 crystals with direct gaps over 1.2 eV, it missed the refractive index measured below the gap by 3% on average, while Abbe numbers were about a quarter too high, and absorption near the edge was often only half the measured."}, "notes": ["The onsets share the error of HSE06's gap. In our tests on 150 semiconductors to which it gave 1 to 4 eV, HSE06 missed the measured gap by 0.3 eV on average, and was up to about 1 eV too narrow in ionic ones.", "Coordinates of k are in the reciprocal axes of the conventional cell."], "caution": "The crystal's structure or ground state is in some doubt; see the notes after the results.", "structure": {"cell": {"a": 9.399, "b": 16.993, "c": 7.53, "beta": 122.49}, "sites": [["Ba", "4e", 0, 0.0559, 0.25], ["Ba", "4e", 0, 0.5641, 0.25], ["Ba", "4e", 0, 0.8068, 0.25], ["Si", "8f", 0.1507, 0.3173, 0.3456], ["P", "8f", 0.2392, 0.4239, 0.256], ["P", "8f", 0.2452, 0.1982, 0.2998]], "relaxed_in": "r²SCAN+rVV10", "starting_structure": "a guess, made by putting other elements into another crystal's structure, and relaxing or resizing it with learned potentials"}, "values": {"refractive_index_at_long_wavelengths": 2.84, "electronic_permittivity": 8.05, "refractive_index_at_589_nm": 3.39, "refractive_index_at_589_nm_by_polarisation": {"nearly perpendicular to the bc plane": 3.33, "along b": 3.41, "at 4° from c": 3.42}, "birefringence_at_long_wavelengths": 0.139, "birefringence_at_589_nm": 0.091, "abbe_number": null, "onset_of_direct_absorption_at_1_per_μm_eV": 1.64, "onset_above_band_gap_eV": 0.4, "onset_of_direct_absorption_at_10_per_μm_eV": 2.18, "direct_absorption_at_589_nm_per_μm": 8.3, "efficiency_of_an_ideal_solar_cell_0.5_μm_thick_by_direct_absorption_percent": 20.9}, "ground_state": {"method": "r²SCAN+rVV10", "program": "dft", "energy_above_hull_meV_per_atom": 5, "magnetic_order": "none"}, "notes_on_the_results": {"notes": ["Every transition is moved up by 0.42 eV, which makes the least direct gap 1.55 eV, as in HSE06. The band gap in HSE06 is 1.24 eV, and without phonons nothing is absorbed between the two.", "The transition across r²SCAN+rVV10's least direct gap, at a point near k = (0.08, 0, −0.21), is weak: its Kane energy 2|p|²/m is 0.12 eV, as a mean over polarisations. The first transition at that point whose mean Kane energy is 1 eV or more lies 1.77 eV higher.", "Some polarisation reaches 1 per μm at 1.56 eV, and at 1.88 eV all of them do, a spread of 0.32 eV. The first polarisation lies at 11° from a and the last nearly perpendicular to the ab plane, 70° apart. In between, the strongest absorption falls back to 1.7 per μm, at 1.72 eV.", "Up to 9 eV, the mean ε₂, smoothed, has a peak of 10 at 5.7 eV.", "Light of 589 nm lies above the direct gap, so the index there is the real part of a complex one, which we haven't tested and which can change fast with the wavelength. The mean index doesn't rise from 656 nm to 486, where it is 3.34 and 3.29, so it has no Abbe number.", "Sunlight (AM1.5G) offers 38.2 mA/cm² above the band gap of 1.24 eV, of which a film 500 nm thick on a mirror, with no reflection at its front, absorbs 24.4 by direct transitions. With only the radiative loss of a perfect absorber with that gap, a film's efficiency would be 20.9%. With so indirect a gap a real film also absorbs with a phonon's help, as silicon does, and could be far more efficient.", "The remaining notes are on the crystal's structure and ground state.", "At its size, the gap in r²SCAN+rVV10 is typically 20 to 40% too narrow, by our tests, and can be under half the real one."]}, "run_times": {"this_property": ["HSE06 single point with band energies (18 atoms, 36 k-points, bands at 9 k-points): 27 s on 32 vCPUs (AMD EPYC).", "r²SCAN+rVV10 single point with independent-particle optics, 2 runs (18 atoms, 75 k-points): 21 s (1 k-point for the optics, 58 empty bands) and 4.6 min (120 empty bands) on 16 vCPUs (AMD EPYC).", "Together these used 93 vCPU-minutes."]}}